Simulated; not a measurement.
{"formula": "MgHg2Cd2Te5", "space_group": "I-4m2", "property": "point defect", "of": {"defect": "Te vacancy", "site": ["Te", "2c", 0, 0.5, 0.25]}, "method": {"name": "HSE06 supercell at one k-point, with the atoms held where r²SCAN+rVV10 left them after a search in PBEsol, and corrected for its size", "program": "VASP 6.6.1, with our DFT code for the band gap and the permittivities, and pydefect 0.10.1 for the correction", "known_error": "Seven anion vacancies' levels were 0.5 eV from measured ones on average."}, "notes": ["Charges from +2 to −2 were calculated, in a supercell of 50 atoms whose images lie 10.3 Å apart. There, at one mean-value k-point, away from Γ, VASP relaxed 16 defect structures with PBEsol, and then, with r²SCAN+rVV10, the best at each charge that the defect held. A relaxation stops, often at its first step in the second functional, once it is predicted to gain under 4 meV more in the first or 8 meV in the second, and that gain is counted. One that runs out of steps may have up to 50 meV left. The size correction (after Kumagai and Oba) uses a static permittivity taken as 12.0 to 14.0 by axis. In our DFT code's perturbation theory with r²SCAN a polar vibration is too near zero in frequency to fix the permittivity, and that vibration is taken as real and very soft. Of three sites it is on the one that is lowest at a charge of +2, by 0.33 and 0.96 eV in PBEsol. Its other charges were started only there, and on another site its levels may differ.", "Only the nearest neighbours are listed, so longer bonds may be left out.", "The remaining notes are on the crystal's structure and ground state.", "The ground state's two gaps alone don't show whether spin–orbit coupling has inverted the bands.", "Without spin–orbit coupling, a narrow gap in r²SCAN+rVV10 of a compound of Sb, Te, Hg or Tl can be too wide as well as too narrow.", "With spin–orbit coupling a gap in r²SCAN+rVV10 is usually too narrow, unless the bands are inverted, so it needn't be nearer the real one than the gap without."], "structure": {"cell": {"a": 4.606, "c": 32.434}, "sites": [["Mg", "2a", 0, 0, 0], ["Hg", "4e", 0, 0, 0.1997], ["Cd", "4e", 0, 0, 0.401], ["Te", "2c", 0, 0.5, 0.25], ["Te", "4f", 0, 0.5, 0.0484], ["Te", "4f", 0, 0.5, 0.6491]], "relaxed_in": "r²SCAN+rVV10", "starting_structure": "a calculated one, made by putting other elements into a structure from the Materials Project or the Crystallography Open Database and relaxing it with the learned potential PET-OMat"}, "values": {"host_band_gap_eV": 1.05, "stable_charges": [2, 0], "transition_levels": [{"charges": "+2/0", "above_valence_band_eV": 0.76, "below_conduction_band_eV": 0.28}]}, "ground_state": {"method": "r²SCAN+rVV10", "program": "our DFT code", "energy_above_hull_meV_per_atom": 4, "magnetic_order": "none"}, "notes_on_the_results": {"notes": ["VASP then ran HSE06 on five of the defect's structures and on the perfect cell, with the atoms held. Those are the states that were stable in r²SCAN or might become so, and the hybrid hasn't tested any other charge. The valence-band top is the perfect cell's highest level, moved by r²SCAN's step from its k-point to the true top, and the gap of 1.0 eV is HSE06's by our DFT code. These values leave out spin–orbit coupling, which narrows the ground state's gap by 0.23 eV.", "As the Fermi level rises through the gap, the defect's charge goes from +2 to 0. (+2/0) lies 0.76 eV above the valence-band top and 0.28 eV below the conduction-band bottom. It takes more than one electron at once (negative U), and there the charge +1 lies 0.25 eV higher by a hydrogen-like estimate. No negative state was found to be stable in the gap (though the crossing (0/−2) lies only 0.11 eV inside the conduction band).", "Counting from the valence-band top, the study from r²SCAN+rVV10's energies, in the same gap, has (+2/0) at 0.49 eV; (0/−2) at 0.96 eV.", "At a charge of +2, its 4 nearest Hg (at first 2.82 Å away) move about 0.7 Å outwards. At a charge of 0, one Hg atom nearby moves 1.2 Å towards the site, and then has 1 Hg at 2.72 Å and 3 Te at 3.07 to 3.12 Å, while 3 other Hg atoms move 0.6 to 0.9 Å."]}, "run_times": {"this_property": ["Our DFT code, r²SCAN single point, 2 runs (10 atoms): 11 s (25 k-points) and 16 s (128 k-points) on 4 vCPUs (Intel Xeon 6975P-C).", "Our DFT code, r²SCAN single point with band energies (10 atoms, 81 k-points, bands at 53 k-points): 14 s on 16 vCPUs (Intel Xeon).", "Our DFT code, r²SCAN single point with band energies, 2 runs (10 atoms, 81 k-points): 10 s (bands at 4 k-points) and 18 s (bands at 3 k-points) on 4 vCPUs (Intel Xeon 6975P-C).", "Our DFT code, HSE06 single point (10 atoms, 49 k-points): 92 s on 16 vCPUs (AMD EPYC).", "Our DFT code, r²SCAN DFPT Γ-point phonons, permittivity and Born charges with their ground state (10 atoms, 128 k-points, further k-points of its own for the field's response): 8 s on one H100 GPU.", "pydefect, finite-size charge corrections, 20 runs: 2 to 3 s each on 4 vCPUs (AMD EPYC), summing to 51 s.", "Its runs, timed or not, include those on the perfect crystal, and the semilocal search for the defect's structures."]}}